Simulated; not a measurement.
{"formula": "NiPd4Cu", "space_group": "P4/mmm", "property": "optical response and colour of a metal", "method": {"name": "r²SCAN", "program": "dft", "known_error": "In our tests on 21 metals, its reflectance near 633 nm missed the measured one by 4 percentage points in the median, but by 19 to 28 in copper, TiN and AuAl₂, and in an earlier test by 38 in VN."}, "notes": ["The spectrum is that of independent particles, without local fields or spin–orbit coupling. The free electrons' damping isn't calculated, but taken as 0.1 eV. The transitions between bands are smeared by 0.1 eV, and their lifetimes, which would smooth peaks and dips, are left out.", "A reflectance is a flat surface's at normal incidence, and the colour is that of its mirror reflection in daylight. They and ε are means over polarisations. The film is free-standing and has that mean ε, and the sunlight is AM1.5G. The sphere is far smaller than the wavelength, and a value for a range is a mean over photon energy.", "These are the figures of the magnetic order that is given, and can change much with that order. The plasma energy and colour can be far off if the moments are false.", "The lowest plasmon is taken as the first energy at which ε₁ rises through zero with an ε₂ under 2, or under 5 if that zero is sharp. The strongest peak of energy loss can lie far higher.", "The remaining notes are on the crystal's structure and ground state.", "r²SCAN can give a metal moments that are too large, or that the real one lacks, and can choose the wrong order."], "caution": "The crystal's structure or ground state is in some doubt; see the notes after the results.", "structure": {"cell": {"a": 2.746, "c": 10.915}, "sites": [["Ni", "1a", 0, 0, 0], ["Pd", "2g", 0, 0, 0.3396], ["Pd", "2h", 0.5, 0.5, 0.1548], ["Cu", "1d", 0.5, 0.5, 0.5]], "relaxed_in": "r²SCAN", "starting_structure": "a calculated one from the Alexandria database"}, "values": {"unscreened_plasma_energy_of_free_electrons_eV": 6.19, "least_unscreened_plasma_energy_over_polarisations_eV": 5.58, "polarisation_of_plasmon_and_onset": "across c", "lowest_plasmon_eV": 7.8, "interband_onset_eV": null, "reflectance_percent": {"450 nm": 61, "550 nm": 68, "633 nm": 71, "650 nm": 72}, "permittivity_at_633_nm": {"ε1": -15, "ε2": 18}, "interband_ε2": {"0.5 eV": 92, "0.75 eV": 63, "1 eV": 41, "1.25 eV": 30, "1.5 eV": 25, "2 eV": 17, "3 eV": 9.7, "5 eV": 5.6}, "plasmonic_quality_−ε1/ε2_at_633_nm": 0.83, "colour_CIELAB": {"L*": 86, "a*": 0, "b*": 6, "C*": 6}, "sunlight_absorbed_by_an_opaque_piece_percent": 27, "daylight_through_a_10_nm_film_percent": 25, "width_of_hyperbolic_range_eV": 0.0, "absorption_of_a_small_sphere_in_water_um2_per_um3": {"400 to 700 nm": 18, "700 to 1350 nm": 3.3}, "mean_interband_ε2_from_800_to_2500_nm": 46}, "ground_state": {"method": "r²SCAN", "program": "dft", "energy_above_hull_meV_per_atom": 2, "magnetic_order": "ferromagnetic", "kind_of_order_is_decided_in_this_method": false}, "notes_on_the_results": {"notes": ["The free electrons' plasma energy is 6.19 eV (6.5 across c and 5.6 along c). The plasmon is given for light polarised across c, where the crystal conducts best. With the transitions between bands, the lowest plasmon lies at 7.80 eV, where that polarisation's ε₁ rises through zero and ε₂, with the free electrons' part, is 2.0. By axis, the lowest plasmons are: 7.80 eV across c and 7.68 eV along c.", "For light polarised across c, the ε₂ of the transitions between bands is already over 1 at 0.3 eV, the lowest energy that is looked at, so no onset is given. A clear window, in which it stays under 1 just above the plasmon, is looked for only where the plasmon lies under 5 eV.", "At 633 nm, depending on the polarisation, it reflects 72% across c and 68% along c, a contrast of 4 points.", "The absorption of a small sphere of it in water has no strong, clear peak between 0.5 and 5 eV, but rises to 87 μm² per μm³ by 5 eV. The sphere's plasmon needs ε₁ near −3.5 and a small ε₂.", "From 7.68 eV to 7.79 eV, ε₁ is negative for one polarisation and positive for another. But to count as hyperbolic it has to be larger in size than ε₂ in both, and no such range is 0.05 eV wide. Within that stretch it comes nearest at 7.72 eV, where ε is −0.07 + 2.0i across c and 0.06 + 1.9i along c.", "The remaining notes are on the crystal's structure and ground state.", "The magnetic order is undecided, since the lowest states are too close to rank with confidence."]}, "run_times": {"this_property": ["r²SCAN single point with independent-particle optics (6 atoms, 1,296 k-points, 324-point k-mesh for the optics, 110 bands, k·p interpolation between the k-points, spin-polarised): 2.4 min on 4 vCPUs (AMD EPYC)."]}}